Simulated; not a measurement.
{"defect": "Ga in place of Si", "place": "0.6 Å into the amorphous SiO₂ from interface 1, amorphous InGaZnO₄ under amorphous SiO₂", "stack": "amorphous SiO₂ on amorphous InGaZnO₄ (model 2)", "series": ["Ga on the Si site of amorphous SiO₂ in a stack of amorphous SiO₂ on amorphous InGaZnO₄ (model 2), by its depth at interface 1, amorphous InGaZnO₄ under amorphous SiO₂"], "model": "The clean cell has 245 atoms and is 11.0 × 11.0 Å in the plane. It repeats 14 Å of amorphous InGaZnO₄ and 13 Å of amorphous SiO₂, with no vacuum. The periodic stack has 14 Å of amorphous InGaZnO₄ and 13 Å of amorphous SiO₂, with two abrupt interfaces and no hydrogen. Both glasses were melted and quenched together, with walls to keep their cations from mixing, on the learned potential NEP89, and then annealed on the learned potential PET-MAD, while a restraint kept the layers from polarising along the normal. This one was chosen from 8 that r²SCAN relaxed, by their energies, gaps, built-in fields and odd coordinations. r²SCAN aged it by keeping whichever of 280 local disturbances lowered it, and relaxed its atoms and its period at a fixed area. It is one model of many possible local structures.", "method": "Plane-wave PAW DFT in our DFT code, with waves that fade out about a cutoff of 510 eV and end at 561, the one k-point (¼, ¼, ¼) and 0.01 eV of Gaussian smearing. The meta-GGA r²SCAN and the screened hybrid HSE06 each relaxed all the atoms, at a fixed lattice. The learned potential PET-MAD, which knows no charge, relaxed 48 starts near this site and proposed 12 forms. Rough neutral single points, and then the relaxed states' orbitals, suggested which charges could be stable with the Fermi level between about -1.4 and 4.2 eV on HSE06's scale below. No charge past ±4 was tried, nor past ±2 in a cell that differs from the clean one only by an O atom or an added H. r²SCAN relaxed the likeliest forms, and some that were built by rule, with the charge +1, 0 or −1. In each charge that it held, it also relaxed any new form among the lowest two that another learned potential found from those forms and 32 or more distortions. That search had two rounds, whose starts and forms are counted together, repeats included. The second had more and other distortions, and handed up to twice as many forms to r²SCAN. HSE06 relaxed the lowest of them and further starts, with the charge +1, 0 or −1. Each charge's lowest state was then solved again, in every functional, with a free spin and a search for lower electronic states. A charge counts only if it stays at the defect. Its periodic images are removed by this study's own solution of Komsa and Pasquarello's model, with a Gaussian charge and a fitted dipole between layers of calculated permittivity, lined up at the far atoms. As a check, HSE06 relaxed each state again in a cell of twice the area, without that search. A layer's band edges are calculated apart, in the same functional on a k-mesh, and lined up by the potential at its inner atoms. They are the bulk material's, and lack a thin layer's confinement, though a monolayer's are those of the lone sheet. A crystal's have r²SCAN's shift from spin–orbit coupling, which nothing else has, and a glass's lie in the tails of its bands. No energy has vibrations or temperature.", "known_errors": "Against 10 measured levels of dangling bonds at Si and SiC under SiO₂, HSE06 was 0.58 eV off on average (28% of the gap). That failed our check, as it did no better between like cases than predicting no change. On Si its +1/0 levels were on average 0.31 eV too low (28%), and its 0/−1 levels 0.13 eV too high (12%). On SiC those of a C adatom over a second-layer C, which may not be the measured centre, were 2.01 eV too high (62%). Against 46 measured levels of main-group defects in bulk crystals, placed in the middle of such stacks' channels, HSE06 gave a value for 43, and was 0.13 eV off on average (7% of the gap). That missed our marks, but beat predicting no change between like cases. Against 24 measured levels of transition metals placed likewise, HSE06 was 0.18 eV off on average (13% of the gap). That passed our check. Against 9 measured levels in insulators, which are less surely assigned, HSE06 gave a value for 7, and was 0.54 eV off on average (8% of the insulator's calculated gap), mostly too low. That missed our marks, but beat predicting no change between like cases. Against 36 measured valence offsets at insulators, HSE06 was 0.73 eV off on average (36% of their size), mostly too low. That missed our marks, but beat predicting no change between like cases. HSE06's isotropic hyperfine couplings were a median of 22% from 9 measured ones. That missed our marks, but beat predicting no change between like cases. This stack's HSE06 barrier for holes from amorphous InGaZnO₄ into amorphous SiO₂, as a mean over its interfaces, is 0.48 eV (30%) under one laboratory's measurement. A 4×4 k-mesh moved r²SCAN's formation energies of seven defects by up to 0.03 eV (about 1%) in a stack on Si that is 12 Å wide, and a Si vacancy's by 0.18 eV (about 5%) in one of 11 Å. The search for forms had one round unless the method says two, and it can miss a lower one, above all in a glass. After one round, a harder search put some charge over 0.1 eV lower in r²SCAN in 18 of 70 random defects, by 0.55 eV on average (19% of those formation energies) and up to 1.3. After two, a third round did so in 8 of 50 others, by 0.47 eV on average (23% of those formation energies) and up to 1.0. A state with fewer than two unpaired electrons had our DFT code's light search for lower electronic states, and its standard one lowered none of 180 such states. In 139 defects, VASP's r²SCAN levels on the same structures differed by 0.02 eV on average (0.8% of the first layer's HSE06 gap).", "notes": ["The defect may have further levels in its own layer's wider gap, since a charge whose orbital lies in the bands of amorphous InGaZnO₄ can't be kept on it here."], "conventions": "Edges, levels and orbitals count from each functional's own valence edge of amorphous InGaZnO₄, where that layer comes nearest to the defect. A formation energy has the Fermi level there, and exchanges atoms with α-Ga and Si. A solid element has its r²SCAN structure, a dense k-mesh, and no spin unless it's Cr, Mn, Fe, Co or Ni. A hybrid's energy for a metal is a doubtful zero, as the program often warned there of an unstable state, and its search lowered Co and Ni by 0.1 to 0.3 eV an atom. Atoms keep their numbers in the clean stack. The near atoms' places count from the defect's centre, with z across the layers. Each is at its periodic image nearest that, so a bond may cross the cell's edge. An IAO charge is an atom's charge in our DFT code's intrinsic atomic orbitals. A distortion includes any shift of whole layers against each other, which so small a cell can exaggerate.", "the_site_in_the_clean_stack_in_HSE06": {"atoms": [{"atom": "Si157", "bonds_angstrom": ["O 1.623", "O 1.637", "O 1.638", "O 1.640"], "bond_angles_degrees": [102.3, 103.8, 104.8, 109.7, 115.8, 120.9], "iao_charge": 1.75}]}, "band_edges_eV": {"HSE06": {"amorphous InGaZnO₄": {"valence": 0.0, "conduction": 2.62}, "amorphous SiO₂": {"valence": -1.44, "conduction": 6.03}}, "HISS": {"amorphous InGaZnO₄": {"valence": 0.0, "conduction": 3.55}, "amorphous SiO₂": {"valence": -1.6, "conduction": 6.94}}, "TASK": {"amorphous InGaZnO₄": {"valence": 0.0, "conduction": 2.47}, "amorphous SiO₂": {"valence": -1.67, "conduction": 6.83}}, "r²SCAN": {"amorphous InGaZnO₄": {"valence": 0.0, "conduction": 1.51}, "amorphous SiO₂": {"valence": -1.42, "conduction": 4.94}}}, "lowest held charges as the Fermi level rises through the gap of amorphous InGaZnO₄": {"HSE06": ["0", "−1"], "HISS": ["0", "−1"], "TASK": ["−1"], "r²SCAN": ["0", "−1"]}, "charge_transition_levels": [{"charges": "0/−1", "eV": {"HSE06": 0.91, "HISS": 1.37, "TASK": -0.1, "r²SCAN": 0.16}, "against amorphous InGaZnO₄": {"in the gap": ["HSE06", "HISS", "r²SCAN"], "under the valence edge": ["TASK"]}, "in_HSE06": {"both_charges_can_be_the_lowest": true, "mass_weighted_distortion_angstrom_root_u": 4.2, "from the edges of amorphous InGaZnO₄, eV": {"over_valence": 0.91, "under_conduction": 1.72}, "from the edges of amorphous SiO₂, eV": {"over_valence": 2.34, "under_conduction": 5.13}, "at the fixed atoms of charge 0": {"vertical_level_eV": 2.38, "relaxation_energy_eV": 1.47}, "eV in a cell of twice the area": 0.91}}], "charge_states": [{"charge": "0", "formation_energy_eV": {"HSE06": 5.06, "HISS": 5.34, "r²SCAN": 4.89}, "in_HSE06": {"net_spin_moment_mu_B": 1, "atoms": [{"atom": "Ga246", "bonds_angstrom": {"O177": 1.809, "O204": 1.82, "O233": 1.852, "O186": 1.872}, "bond_angles_degrees": [95.4, 100.3, 103.9, 108.4, 122.2, 128.5], "iao_charge": 1.11}, {"atom": "O76", "bonds_angstrom": {"Zn58": 1.963, "Zn56": 1.99, "In24": 2.17}, "bond_angles_degrees": [102.2, 128.4, 128.4], "iao_charge": -0.78, "iao_charge_in_the_clean_stack": -1.17}, {"atom": "O77", "bonds_angstrom": {"Ga11": 1.881, "Ga12": 1.962, "In24": 2.331}, "bond_angles_degrees": [96.5, 122.5, 128.2], "iao_charge": -0.72, "iao_charge_in_the_clean_stack": -0.82}], "new_bonds_angstrom": {"O177–Ga246": 1.81, "O186–Ga246": 1.87, "O204–Ga246": 1.82, "O233–Ga246": 1.85}, "largest_move_of_a_host_atom_angstrom": {"within 5 Å": 0.34, "beyond": 0.18}, "hirshfeld_spins": {"O76": 0.67, "O77": 0.27}, "hyperfine_couplings_MHz": [{"atom": "O76", "isotope": "O-17", "isotropic": -64.8, "principal_values": [-288.0, 46.7, 47.0]}, {"atom": "O77", "isotope": "O-17", "isotropic": -80.2, "principal_values": [-174.1, -33.6, -33.0]}, {"atom": "Ga11", "isotope": "Ga-69", "isotropic": -26.7, "principal_values": [-30.2, -29.3, -20.4]}, {"atom": "Zn58", "isotope": "Zn-67", "isotropic": -16.2, "principal_values": [-18.9, -15.9, -13.7]}], "localised_orbitals": [{"eV": 1.96, "spin": "down", "filling": 0.0, "share_on_the_near_atoms": 0.64, "largest_shares": {"O76": 0.61, "O77": 0.24}}], "included_correction_for_periodic_images_eV": -0.01, "near_atoms_angstrom": {"Ga246": [0.0, 0.0, 0.0], "O177": [-1.18, -1.02, 0.91], "O204": [0.87, 0.93, 1.3], "O233": [1.26, -0.73, -1.14], "O186": [-1.11, 0.66, -1.36], "Zn56": [1.24, 0.34, -2.74], "Si164": [0.25, 1.7, 2.55], "Zn44": [-2.33, -0.72, -1.93], "Si156": [-1.31, -2.26, 1.9], "O76": [1.61, 2.19, -2.1], "In36": [2.82, -2.04, -0.76], "O90": [-0.29, -3.48, -0.75], "O237": [-0.84, 0.86, 3.41], "O210": [-0.45, 3.03, 1.96], "O79": [-0.98, 3.44, -0.73], "O104": [-0.03, -3.26, 1.87], "In33": [-2.5, 2.25, -1.85], "In24": [0.36, 3.95, -2.31], "Zn58": [3.3, 2.95, -1.46], "Ga12": [-0.51, 2.04, -4.73], "O77": [1.17, 2.9, -4.22], "Ga11": [2.46, 3.69, -5.34]}}, "change of HSE06's formation energy in a cell of twice the area, eV": -0.01, "higher_forms_without_the_electronic_search": {"r²SCAN": [{"eV_higher": 0.45, "net_spin_moment_mu_B": 1, "new_bonds_angstrom": {"O76–Ga246": 2.19, "O177–Ga246": 2.18, "O186–Ga246": 1.83, "O204–Ga246": 1.85, "O233–Ga246": 1.83}}]}}, {"charge": "−1", "formation_energy_eV": {"HSE06": 5.97, "HISS": 6.71, "r²SCAN": 5.05}, "in_HSE06": {"net_spin_moment_mu_B": 0, "atoms": [{"atom": "Ga246", "bonds_angstrom": {"O204": 1.826, "O177": 1.826, "O233": 1.849, "O186": 1.863}, "bond_angles_degrees": [97.1, 97.9, 100.9, 110.4, 119.9, 132.2], "iao_charge": 1.11}], "new_bonds_angstrom": {"O177–Ga246": 1.83, "O186–Ga246": 1.86, "O204–Ga246": 1.83, "O233–Ga246": 1.85}, "largest_move_of_a_host_atom_angstrom": {"within 5 Å": 0.34, "beyond": 0.24}, "included_correction_for_periodic_images_eV": 0.1, "near_atoms_angstrom": {"Ga246": [0.03, 0.0, -0.01], "O177": [-1.15, -1.04, 0.9], "O204": [0.92, 0.81, 1.36], "O186": [-1.15, 0.66, -1.3], "O233": [1.23, -0.77, -1.19], "Zn56": [1.32, 0.5, -2.68], "Si164": [0.27, 1.65, 2.54], "Zn44": [-2.3, -0.74, -1.91], "Si156": [-1.29, -2.27, 1.89], "O76": [1.55, 2.18, -1.81], "O210": [-0.42, 2.95, 1.87], "In36": [2.8, -2.03, -0.75], "O90": [-0.28, -3.54, -0.73], "O237": [-0.84, 0.86, 3.43], "O79": [-1.05, 3.51, -0.77], "O104": [-0.02, -3.29, 1.88], "In33": [-2.5, 2.24, -1.85]}}, "change of HSE06's formation energy in a cell of twice the area, eV": -0.01}], "to_add_to_HSE06's_formation_energies_eV": {"with Si from amorphous SiO₂ that is in equilibrium with the element O": -8.58}, "charges_tried_and_not_held": {"HSE06": {"+1": "the charge or a change of bonds went elsewhere in the stack"}, "r²SCAN": {"+1": "a hole lay in the stack's own filled states, wholly or in part"}}, "agreement_of_the_functionals": {"formation_energies_of_one_sign": "2 of 2"}, "run_times": ["r²SCAN relaxation in our DFT code, 12 runs (245 atoms): 64 to 630 s each on 16 vCPUs (AMD EPYC, Intel Xeon, Intel Xeon 6975P-C).", "search of the defect's forms with the learned potential PET-MAD, 2 runs (245 atoms): 208 to 289 s each on 16 vCPUs (Intel Xeon).", "r²SCAN single point with a search for lower states in our DFT code, 3 runs (245 atoms): 119 to 471 s each on 16 vCPUs (AMD EPYC, Intel Xeon).", "r²SCAN rough single points on the proposed forms in our DFT code, 2 runs (245 atoms): 214 to 235 s each on 16 vCPUs (Intel Xeon).", "relaxations with a learned potential, and not DFT, 4 runs (245 atoms): 6 to 16 s each on one shared H100.", "HSE06 relaxation in our DFT code, 3 runs (245 atoms): 360 to 2,390 s each on 16 vCPUs (AMD EPYC, AMD EPYC 9755).", "HSE06 single point with a search for lower states in our DFT code (245 atoms): 36 s on one H200.", "HSE06 relaxation in our DFT code (245 atoms): 506 s on 32 vCPUs (AMD EPYC).", "HSE06 single point with a search for lower states in our DFT code, 4 runs (245 atoms): 740 to 3,267 s each on 32 vCPUs (AMD EPYC, Intel Xeon).", "HISS single point with a search for lower states in our DFT code, 2 runs (245 atoms): 941 to 2,188 s each on 32 vCPUs (AMD EPYC, Intel Xeon).", "HISS single point with a search for lower states in our DFT code (245 atoms): 61 s on one H200.", "TASK single point with a search for lower states in our DFT code, 3 runs (245 atoms): 170 to 783 s each on 16 vCPUs (AMD EPYC, Intel Xeon).", "HSE06 relaxation in our DFT code (490 atoms): 28 s on one H200.", "HSE06 relaxation in our DFT code, 2 runs (490 atoms): 46 to 106 s each on one H100."]}